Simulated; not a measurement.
{"material": "Fd-3m ScNi₂(111) on P6₃/mmc C(0001)", "family": "joints between two conductors", "design": {"substrate": "C P6_3/mmc", "film": "ScNi2", "fit": 1}, "method": "One abrupt interface between two stoichiometric slabs in vacuum, at 0 K, with the film strained to the substrate. Indices are on the axes of each space group's standard setting. Each crystal was relaxed beforehand in r²SCAN+rVV10 in VASP. The learned potential PET-MAD ranked its faces and endings, and with D3 chose the arrangement, and but for magnetic metals and some other magnets set the film's thinning and inner displacements and each slab's far face, which DFT holds as they are. r²SCAN+rVV10 in our DFT code (PAW, 480 eV, dipole correction) relaxed up to 6 Å on each side of the interface, and the same atoms of each slab alone, for up to three pairs of endings. The values are those of the pair with the highest work of separation less the cost of its two cuts, which is the potential's less what the bare slabs gain in DFT.", "check_against_measurements": {"summary": "The works were compared with published values for 30 pairs. The 6 pairs of solid elements, whose values rest on estimated surface energies, were 0.27 J/m² off (root mean square), but the 24 of a metal on a carbide, nitride or boride, mostly measured as liquid drops and then raised by 28% (the median by which the solid metals' calculated surface energies exceed their liquids' measured surface tensions), were 1.3 J/m² too high on average, and their differences hardly beat predicting none (1.15 against 1.26 J/m²). The work functions of 41 faces, nearly all of elements, were 0.31 eV off, and 0.11 eV too low on average. Works between other compounds, and the distance, are unchecked. About a fifth of the library was added after this comparison: most of its magnets, ordered alloys and semimetals, every crystal of over 24 atoms, and those with Pr, Nd or a noble gas.", "properties": {"work of separation": {"bar": "missed, with an error in a change of 1.18 J/m², against a bar of 0.45 and 1.44 for predicting no change", "least_change_taken_as_resolved": "1.45 J/m²"}, "contact potential": {"bar": "missed, with an error in a change of 0.41 eV, against a bar of 0.30 and 0.82 for predicting no change", "least_change_taken_as_resolved": "0.45 eV"}}}, "warnings": ["Nothing tests how far the two crystals would react in time, or whether this interface could be grown. Other faces, endings or oxygen contents can give very different values."], "caution": "Some of these results are doubtful; see the notes after them.", "substrate": {"formula": "C", "space_group": "P6_3/mmc", "lattice_lengths_A": [2.456, 2.456, 6.64], "face": "(0001)", "cells_in_the_ending": 1, "outer_planes_before_relaxing": "C₂, C₂ at 3.3 Å", "bare_work_function_eV": 4.3}, "film": {"formula": "ScNi2", "space_group": "Fd-3m", "lattice_lengths_A": [6.838, 6.838, 6.838], "face": "(111)", "cells_in_the_ending": 1, "outer_planes_before_relaxing": "Sc, Ni at 0.5 Å, Sc at 1.0 Å, Ni₃ at 2.5 Å", "on_the_relaxed_bare_face": "each element's outermost atom lies at a depth of 0.0 Å for Sc and 0.5 Å for Ni", "note": "The lattice lengths are the unstrained crystal's, and the bare levels the strained film's.", "bare_work_function_eV": 3.79}, "fit": "1 cell of ScNi₂(111) on 4 of C(0001), with [01-1] along [11-20], in 20.9 Å² and 50 atoms; the film is strained by +1.6% and +1.6% in the plane and −1.0% along its normal", "values": {"work_of_separation_J_per_m2": 1.24, "shortest_distance_across_A": 2.17, "contact_potential_eV": -0.51}, "standard_errors": {"contact_potential_eV": 0.08}, "definitions": {"work_of_separation_J_per_m2": "The energy to part the interface into two relaxed slabs, with the film still strained.", "shortest_distance_across_A": "The shortest distance between an atom of the substrate and one of the film.", "contact_potential_eV": "The film's work function less the substrate's, on the bare faces that join.", "standard_errors": "Rough allowances for tied endings, a field in a slab, charge in r²SCAN's bands or a semimetal's gap on the k-mesh. They aren't statistical, and leave out the method's own error."}, "search": ["the learned potential PET-MAD, with D3's dispersion, relaxed 48 placings of 3 pairs of endings, and has a work of separation of 0.97 J/m² for this one", "C ends, before relaxing and in one cell of its face, in C₂, C₂ at 3.3 Å", "ScNi₂ ends, before relaxing and in one cell of its face, in Sc, Ni at 0.5 Å, Sc at 1.0 Å, Ni₃ at 2.5 Å"], "other_endings": ["in the same DFT with ScNi₂ ending in Sc, Ni₃ at 1.5 Å, Sc at 3.0 Å, which ranks 0.46 J/m² behind: contact potential −1.50 eV and work of separation 1.02 J/m², with a bare work function of 2.80 eV for ScNi₂ and Sc–C nearest across (its joined cell's furthest atom, of C, moved 0.14 Å)", "in the same DFT with ScNi₂ ending in Ni₃, Sc at 1.5 Å, Ni at 2.0 Å, Sc at 2.5 Å, which ranks 0.50 J/m² behind: contact potential +0.44 eV and work of separation 0.74 J/m², with a bare work function of 4.74 eV for ScNi₂ and Ni–C nearest across (its joined cell's furthest atom, of Sc, moved 0.15 Å)"], "bonding": "shortest distance across 2.17 Å (Ni–C, the film's atom first); contacts within 1.17 times their covalent radii and 0.7 Å of both atoms' shortest: Ni–C 4.8 per nm² at 2.17 Å, Sc–C 28.7 per nm² at 2.47–2.50 Å", "structure": {"cell_A": [[4.912, 0.0, 0.0], [-2.456, 4.254, 0.0], [0.0, 0.0, 35.84]], "symbols": "C C C C C C C C C C C C C C C C C C C C C C C C C C C C C C C C Ni Ni Ni Sc Ni Sc Ni Ni Ni Sc Ni Sc Ni Ni Ni Sc Ni Sc", "substrate_atoms": 32, "positions_from_the_learned_potential_A": [[2.44, 4.25, 6.76], [-0.02, 1.41, 6.76], [2.45, 4.25, 10.26], [1.22, 0.71, 10.26], [-2.37, 4.21, 13.75], [0.09, 1.38, 13.75], [-2.33, 4.17, 17.05], [1.35, 0.63, 17.07], [3.66, 2.12, 6.76], [-1.25, 3.54, 6.76], [3.68, 2.12, 10.26], [-0.01, 2.83, 10.26], [-1.14, 2.08, 13.75], [-1.14, 3.5, 13.75], [-1.1, 2.04, 17.05], [0.13, 2.75, 17.07], [-0.02, 4.25, 6.76], [2.44, 1.41, 6.76], [-0.01, 4.25, 10.26], [3.68, 0.71, 10.26], [0.09, 4.21, 13.75], [2.54, 1.38, 13.75], [0.13, 4.17, 17.21], [3.82, 0.63, 17.07], [1.21, 2.12, 6.76], [1.21, 3.54, 6.76], [1.22, 2.12, 10.26], [2.45, 2.83, 10.26], [1.31, 2.08, 13.75], [1.32, 3.5, 13.75], [1.36, 2.04, 17.05], [2.59, 2.75, 17.11], [2.58, 1.3, 29.08], [1.33, 3.47, 29.08], [-1.08, 3.47, 29.08], [0.13, 1.33, 27.98], [2.58, 2.75, 27.24], [0.13, 4.17, 26.83], [-2.33, 4.18, 25.33], [-1.1, 2.04, 25.33], [1.35, 2.04, 25.33], [0.12, 4.17, 23.89], [0.13, 1.33, 23.36], [2.58, 2.75, 23.03], [0.13, 2.76, 21.41], [1.37, 0.62, 21.41], [3.8, 0.62, 21.4], [2.58, 2.75, 20.16], [0.12, 4.17, 19.42], [0.13, 1.33, 19.14]], "relaxed_positions_A": [[2.44, 4.25, 6.76], [-0.02, 1.41, 6.76], [2.45, 4.25, 10.26], [1.22, 0.71, 10.26], [-2.37, 4.21, 13.71], [0.09, 1.37, 13.71], [-2.33, 4.17, 17.05], [1.35, 0.63, 17.08], [3.66, 2.12, 6.76], [-1.25, 3.54, 6.76], [3.68, 2.12, 10.26], [-0.01, 2.83, 10.26], [-1.14, 2.08, 13.71], [-1.14, 3.5, 13.72], [-1.11, 2.05, 17.06], [0.12, 2.76, 17.08], [-0.02, 4.25, 6.76], [2.44, 1.41, 6.76], [-0.01, 4.25, 10.26], [3.68, 0.71, 10.26], [0.09, 4.21, 13.72], [2.54, 1.37, 13.72], [0.12, 4.17, 17.19], [3.81, 0.63, 17.08], [1.21, 2.12, 6.76], [1.21, 3.54, 6.76], [1.22, 2.12, 10.26], [2.45, 2.83, 10.26], [1.32, 2.08, 13.71], [1.32, 3.5, 13.72], [1.35, 2.05, 17.06], [2.58, 2.76, 17.09], [2.58, 1.3, 29.02], [1.33, 3.47, 29.02], [-1.08, 3.47, 29.02], [0.13, 1.33, 27.92], [2.58, 2.75, 27.18], [0.13, 4.17, 26.77], [-2.33, 4.18, 25.27], [-1.1, 2.04, 25.27], [1.35, 2.04, 25.27], [0.13, 4.17, 23.81], [0.13, 1.33, 23.33], [2.59, 2.75, 22.92], [0.12, 2.76, 21.37], [1.36, 0.62, 21.36], [3.8, 0.62, 21.37], [2.57, 2.76, 20.04], [0.12, 4.17, 19.36], [0.12, 1.34, 19.11]], "largest_force_eV_per_A": 0.053}, "notes_on_the_results": {"warnings": ["C has few states at its Fermi level, which its faces, strain or doping can therefore move, and it's calculated without spin–orbit coupling. On this k-mesh its slab shows a gap of 0.15 eV, within which that level is unsure, and the standard errors allow half of it."]}, "run_times": ["structure search with the learned potential PET-MAD and D3 (50 atoms): 229 s on 16 vCPUs (AMD EPYC).", "r²SCAN+rVV10 relaxation of a slab in our DFT code, 7 runs (18 to 50 atoms): 33 to 119 s each on 16 vCPUs (Intel Xeon).", "r²SCAN+rVV10 single point of a slab in our DFT code, 7 runs (18 to 50 atoms): 63 to 718 s each on 16 vCPUs (Intel Xeon)."]}